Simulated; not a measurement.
{"formula": "V(NH3)3F3", "space_group": "P2_1/c", "property": "effective masses", "method": {"name": "r²SCAN+U+rVV10 without spin–orbit coupling or phonons, as the bare bands' conductivity masses, averaged over each edge's carriers at 300 K", "program": "The DFT code and BoltzTraP2 26.3.1"}, "notes": ["A carrier's mass is the harmonic mean over directions.", "The distance to the next band is the least at one k-point, among the states within 0.1 eV of the edge.", "A density-of-states mass is that of one band with both spins which would hold as many carriers.", "The moments are held in their order, which a real crystal may have lost at 300 K. Another order, even of nearly the same energy, can halve or double a heavy mass.", "Values are capped at 50 mₑ. A heavier mass is only rough, and the interpolation's noise can make it far too light.", "These masses can depend strongly on the U, and with the same U two codes differed by a quarter in one of our tests. Real carriers in such a crystal may hop as small polarons, which are left out.", "Coordinates of k are in the reciprocal axes of the conventional cell.", "The remaining notes are on the crystal's structure and ground state.", "In our tests on oxides, the gap in r²SCAN with a U missed measured ones by 0.5 eV on average, and was about as often too wide as too narrow.", "r²SCAN+U+rVV10 can choose the wrong magnetic order, or give one to a crystal that really has none."], "caution": "Some of these results are doubtful; see the notes after them.", "structure": {"cell": {"a": 5.689, "b": 8.937, "c": 10.354, "beta": 89.26}, "sites": [["V", "4e", 0.2398, 0.2186, 0.2321], ["N", "4e", 0.0053, 0.6111, 0.1397], ["N", "4e", 0.2549, 0.0185, 0.1148], ["N", "4e", 0.4876, 0.173, 0.6056], ["H", "4e", 0.0017, 0.1554, 0.4512], ["H", "4e", 0.0192, -0.0016, 0.3682], ["H", "4e", 0.1112, 0.5472, 0.6329], ["H", "4e", 0.174, 0.6244, 0.1704], ["H", "4e", 0.2523, 0.0447, 0.0186], ["H", "4e", 0.3455, 0.7115, 0.8803], ["H", "4e", 0.4034, 0.5419, 0.6321], ["H", "4e", 0.4592, 0.18, 0.5086], ["H", "4e", 0.4912, 0.0613, 0.6272], ["F", "4e", 0.0136, 0.7195, 0.8733], ["F", "4e", 0.2288, 0.1079, 0.8395], ["F", "4e", 0.4958, 0.1401, 0.3264]], "relaxed_in": "r²SCAN+U+rVV10 (U = 1 eV on V)", "starting_structure": "a calculated one from the Materials Project"}, "values": {"electron_mass_mₑ": "over 50", "electron_masses_by_direction_mₑ": {"along b": "over 50", "along c": "over 50", "normal to the bc plane": "over 50"}, "electron_density_of_states_mass_mₑ": 19, "effective_density_of_conduction_states_at_300_K_per_cm3": 2e+21, "conduction_bottom_at": "Γ", "distance_to_the_next_conduction_band_of_its_spin_eV": 0.0, "distance_to_the_conduction_bottom_of_the_other_spin_eV": 1.22, "hole_mass_mₑ": 9.5, "hole_masses_by_direction_mₑ": {"at 2° from a": 4.2, "at 2° from the normal to the ab plane": 13, "along b": "over 50"}, "hole_density_of_states_mass_mₑ": 8.1, "effective_density_of_valence_states_at_300_K_per_cm3": 5.8e+20, "valence_top_at": "zone-boundary point k = (0.5, 0, 0)", "distance_to_the_next_valence_band_of_its_spin_eV": 0.0, "distance_to_the_valence_top_of_the_other_spin_eV": 2.57}, "ground_state": {"method": "r²SCAN+U+rVV10", "program": "dft", "energy_above_hull_meV_per_atom": 0, "magnetic_order": "ferromagnetic", "kind_of_order_is_decided_in_this_method": false}, "notes_on_the_results": {"notes": ["Electrons, whose edge lies at Γ: 85 mₑ along b, 120 along c and 320 normal to the bc plane, with a harmonic mean of 130. Their density-of-states mass, that of one band with both spins which would hold as many carriers as all their valleys do, is 18.6 mₑ. At the edge's own wavevector, the next band of its spin lies 0.03 eV higher. Among the states within 0.1 eV of the edge, that vertical distance falls to zero. The other spin's edge lies about 1.22 eV higher.", "Holes, whose edge lies at the zone-boundary point k = (0.5, 0, 0): 4.21 mₑ at 2° from a, 13.0 at 2° from the normal to the ab plane and 420 along b, with a harmonic mean of 9.46. Their density-of-states mass, that of one band with both spins which would hold as many carriers as all their valleys do, is 8.08 mₑ. At the edge's own wavevector, the next band of its spin lies 0.01 eV lower. Among the states within 0.1 eV of the edge, that vertical distance falls to zero. The other spin's edge lies about 2.57 eV lower.", "The gap of these bands, 1.86 eV, is well under HSE06's, 3.56, but HSE06 can overstate the gaps of such compounds, so either may be the nearer.", "The remaining notes are on the crystal's structure and ground state.", "The magnetic order is undecided, since the lowest states are too close to rank with confidence.", "The gap depends on the order: in r²SCAN+U+rVV10 and on the same k-points, another state, with opposed spins and no net moment, has a gap that is 0.09 eV wider."], "on_the_method": {"known_error": "We have no test on magnets or on crystals of molecules or on bands as narrow as its electrons' and holes', whose masses depend strongly on the functional and the U, and whose real carriers often hop as small polarons."}}, "run_times": {"this_property": ["r²SCAN+U+rVV10 single point with band energies, 4 runs (64 atoms, 96 k-points, spin-polarised): from 29 s (bands at 36 k-points) to 3.4 min (bands at 320 k-points) on 16 vCPUs, summing to 6.2 min.", "BoltzTraP2, band interpolation and Boltzmann transport (64 atoms, 12 bands, 119 irreducible k-points): 3 s on 4 vCPUs (Intel Xeon).", "Together these used 99 vCPU-minutes."]}}